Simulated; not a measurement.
{"formula": "DyBi2O4Cl", "space_group": "P4/mmm", "property": "lattice thermal conductivity", "of": {"temperature_K": 600}, "method": {"name": "the phonons' Boltzmann equation with three-phonon, four-phonon and isotope scattering, and wave-like tunnelling between branches, on forces from r²SCAN", "program": "Our DFT code, phono3py 4.13 and FourPhonon 1.3, with our own scripts for the force constants", "known_error": "In our test of r²SCAN near 300 K on 7 crystals with such strongly damped phonons, it was typically a factor of 1.4 from the measured value, and mostly too low."}, "notes": ["The conductivity is a mean over directions, for the perfect lattice as it is at 0 K, whether or not that survives to this temperature.", "The force constants were fitted to the forces in 90 randomly displaced supercells, with Born charges found by perturbation theory in our DFT code with r²SCAN.", "The strongest bonds set the cubic forces' share, which says little of a loosely held atom.", "The carriers' medians are weighted by the heat that each mode carries, and that of the free path needn't be the product of the other two. These medians follow whichever modes still carry the heat, so more scattering can raise them.", "The carriers' speed along a direction is only its part that way, and the figures that name no direction are of the mean.", "Branches are counted from the lowest at each wavevector.", "The phonons' mesh has 1,183 wavevectors, and a listed mode's share of the heat is that of all its equivalent wavevectors together. The modes nearest Γ also stand for the longer waves that the mesh misses, so their shares, and those of the lowest frequencies, depend on the mesh.", "Tunnelling between branches is in the conductivity, and is left out of the shares of the heat and of the medians.", "The 4f levels of Dy, which scatter phonons and hold heat in a real crystal, are left out.", "Wavevectors q are in the reciprocal axes of the conventional cell.", "The vibrations are calculated without spin–orbit coupling, which can shift them with such heavy atoms.", "Our tests of these vibrations against measurement had no crystal with a partly filled 4f shell in the core.", "The remaining notes are on the crystal's structure and ground state.", "Dy is calculated as trivalent, with its 4f electrons held in the core, so their moment and levels are left out. Its PAW file is pslibrary's, regenerated with an added f projector that was set by agreement with VASP.", "The gap in r²SCAN is typically 20 to 30% too narrow, by our tests.", "With spin–orbit coupling a gap in r²SCAN is usually too narrow, so it needn't be nearer the real one than the gap without.", "The ground state's values with spin–orbit coupling are our DFT code's without it, plus the changes that VASP finds in r²SCAN, since our DFT code can't add it with our PAW files that hold 4f electrons in the core."], "caution": "Some of these results are doubtful; see the notes after them.", "values": {"conductivity_W_per_m_K": 3.2, "conductivity_by_axis_W_per_m_K": {"a": 4.5, "b": 4.5, "c": 0.68}, "isotopically_pure_conductivity_W_per_m_K": 3.2, "conductivity_in_100_nm_grains_W_per_m_K": 2.8, "conductivity_by_axis_within_one_100_nm_grain_W_per_m_K": {"a": 3.8, "b": 3.8, "c": 0.59}, "frequency_below_which_heat_is_carried_in_100_nm_grains_cm-1": {"50%": 69, "90%": 342}, "percent_of_heat_by_the_lowest_three_branches_in_100_nm_grains": 61, "lattice_thermal_diffusivity_mm2_per_s": 1.4, "isochoric_heat_capacity_MJ_per_m3_K": 2.37, "heat_carriers": {"median_free_path_nm": 12, "median_speed_km_per_s": 2.2, "median_lifetime_ps": 5.5, "percent_of_heat_capacity_that_carries_half_the_heat": 2.7}, "heat_carriers_along_the_best_direction": {"median_speed_km_per_s": 2.0, "median_lifetime_ps": 5.2, "percent_of_heat_capacity_that_carries_half_the_heat": 1.7}, "heat_carriers_along_the_worst_direction": {"median_speed_km_per_s": 1.4, "median_lifetime_ps": 11, "percent_of_heat_capacity_that_carries_half_the_heat": 0.29}, "frequency_below_which_heat_is_carried_cm-1": {"50%": 60, "90%": 328}, "percent_of_heat_by_frequency_cm-1": {"0 to 50": 39, "50 to 100": 37, "100 to 150": 6, "150 to 200": 1, "200 to 250": 1, "250 to 300": 2, "300 to 350": 6, "350 to 400": 4, "over 400": 4}, "percent_of_heat_by_branch": {"1": 20, "2": 27, "3": 20, "4": 6, "5": 4, "6": 1, "7 to 24": 22}, "modes_that_carry_the_most_heat": [{"branch": 2, "at": "q = (1/13, 0, 0)", "equivalent_wavevectors": 4, "frequency_cm-1": 21, "speed_km_per_s": 3.1, "lifetime_ps": 53, "percent_of_heat": 3.7}, {"branch": 3, "at": "q = (1/13, 0, 0)", "equivalent_wavevectors": 4, "frequency_cm-1": 30, "speed_km_per_s": 4.5, "lifetime_ps": 16, "percent_of_heat": 2.4}, {"branch": 3, "at": "q = (1/13, 0, 1/7)", "equivalent_wavevectors": 8, "frequency_cm-1": 32, "speed_km_per_s": 4.0, "lifetime_ps": 11, "percent_of_heat": 2.1}, {"branch": 3, "at": "q = (1/13, 1/13, 1/7)", "equivalent_wavevectors": 8, "frequency_cm-1": 48, "speed_km_per_s": 4.4, "lifetime_ps": 10, "percent_of_heat": 2.1}, {"branch": 2, "at": "q = (2/13, 1/13, 1/7)", "equivalent_wavevectors": 16, "frequency_cm-1": 37, "speed_km_per_s": 2.6, "lifetime_ps": 16, "percent_of_heat": 1.8}, {"branch": 2, "at": "q = (1/13, 0, 1/7)", "equivalent_wavevectors": 8, "frequency_cm-1": 23, "speed_km_per_s": 2.8, "lifetime_ps": 19, "percent_of_heat": 1.8}, {"branch": 3, "at": "q = (1/13, 1/13, 0)", "equivalent_wavevectors": 4, "frequency_cm-1": 47, "speed_km_per_s": 4.7, "lifetime_ps": 12, "percent_of_heat": 1.6}, {"branch": 2, "at": "q = (2/13, 1/13, 0)", "equivalent_wavevectors": 8, "frequency_cm-1": 37, "speed_km_per_s": 2.7, "lifetime_ps": 18, "percent_of_heat": 1.2}], "heat_capacity_weighted_anharmonic_linewidth_percent_of_frequency": 6.4, "cubic_forces_at_classical_thermal_displacements_percent_of_harmonic": 21, "four_phonon_percent_of_heat_carrying_phonons_scattering": 13, "tunnelling_percent_of_conductivity": 10}, "structure": {"cell": {"a": 3.858, "c": 8.976}, "sites": [["Dy", "1a", 0, 0, 0], ["Bi", "2h", 0.5, 0.5, 0.2771], ["O", "4i", 0, 0.5, 0.1534], ["Cl", "1b", 0, 0, 0.5]], "relaxed_in": "r²SCAN", "starting_structure": "a measured one from the Crystallography Open Database"}, "ground_state": {"method": "r²SCAN", "program": "our DFT code", "energy_above_hull_meV_per_atom": 0, "magnetic_order_without_4f_moments": "none"}, "notes_on_the_results": {"notes": ["The conductivity would be 19% higher without four-phonon scattering, and 1% higher in the relaxation-time approximation.", "Our own correction for the longest sound waves, which phono3py's mesh samples poorly, gives 7% of the conductivity.", "The grains' walls are taken to scatter every phonon. The conductivity in grains includes 0.34 W/(m K) of tunnelling, which was calculated again with the walls' scattering added to the modes' widths. The values by axis within one grain include tunnelling.", "Tunnelling isn't calculated again for the mean values without four-phonon scattering and with one isotope of each element, but is held at 0.33 W/(m K).", "By the fitted force constants, the lowest optical mode at Γ is 58 cm⁻¹, moving the atoms mostly perpendicular to c, with 96% of its kinetic energy on Bi; and the lowest mode of the waves that double the cell, at Z, is 21 cm⁻¹, moving the atoms mostly perpendicular to c, with 68% of its kinetic energy on Bi and 24% on Dy. Under 40 cm⁻¹ the fit can be off by tens of cm⁻¹, and can hide a weak instability. A mode can be low because its atoms are heavy, so these shares needn't show which atom is held most loosely.", "At 600 K its phonons are strongly damped. Heat then also shifts their frequencies, which is left out, and can change the value by a third or more.", "A separate calculation of its harmonic spectrum, by frozen waves, found no imaginary mode at its own wavevectors.", "The remaining notes are on the crystal's structure and ground state.", "The ground state's band edges weren't searched for again with spin–orbit coupling, so its gap with that may be too wide."]}, "run_times": {"this_property": ["Drawing of randomly displaced supercells: 1 s on 4 vCPUs (AMD EPYC).", "Our DFT code, r²SCAN single point, 80 runs: from 11 s (24 atoms, 12 k-points) to 38 s (40 atoms, 10 k-points) on 4 vCPUs (AMD EPYC), summing to 30 min.", "Our DFT code, r²SCAN single point, 14 runs: from 10 s (32 atoms, 18 k-points) to 20 s (40 atoms, 3×3×3 k-mesh) on 16 vCPUs (AMD EPYC), summing to 3.1 min.", "Our DFT code, r²SCAN DFPT permittivity and Born charges with their ground state (8 atoms, 100 k-points, 400-point k-mesh for the field's response in a reduced basis, 1,176-point k-mesh for the sum of the electric susceptibility): 2.1 min on 4 vCPUs (AMD EPYC).", "phono3py and FourPhonon, phonon Boltzmann transport with three-phonon scattering and randomly sampled four-phonon processes, after a fit of force constants to given forces (8 atoms, 1,183 three-phonon q-points): 2.2 min on 16 vCPUs (AMD EPYC).", "Together these used 3.5 vCPU-hours."]}}